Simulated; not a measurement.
{"formula": "Y4Bi2S9", "space_group": "P-3c1", "property": "spin–orbit splittings at the band edges", "method": {"name": "r²SCAN with spin–orbit coupling", "program": "dft", "known_error": "In our tests on 11 semiconductors with no atom heavier than tellurium, r²SCAN's split-off energies were typically 5% under the measured ones (in Carrier and Wei, arXiv:cond-mat/0403409), while its gaps are usually too narrow, and its spin splittings have had only one test against measurement (Sakano et al., arXiv:1205.3005)."}, "notes": ["The bands, and so the gap, were made self-consistent with spin–orbit coupling, with no atom moved.", "The crystal has an inversion, which with time reversal keeps every level twofold, so no band's spins are split.", "The remaining notes are on the crystal's structure and ground state.", "Without spin–orbit coupling, the gap in r²SCAN+rVV10 of a compound of Pb, Bi or Po can be far wider than the real one, as it is in PbTe and Bi₂Te₃.", "With spin–orbit coupling a gap in r²SCAN+rVV10 is usually too narrow, so it needn't be nearer the real one than the gap without."], "structure": {"cell": {"a": 6.946, "c": 18.484}, "sites": [["Y", "4d", "1/3", "2/3", 0.017], ["Y", "4d", "1/3", "2/3", 0.3157], ["Bi", "4c", 0, 0, 0.1479], ["S", "6f", 0.3064, 0, 0.25], ["S", "12g", 0.0303, 0.3755, 0.9162]], "relaxed_in": "r²SCAN+rVV10", "starting_structure": "a calculated one from the Alexandria database"}, "values": {"r²SCAN_gap_without_the_coupling_eV": 2.45, "r²SCAN_gap_with_the_coupling_eV": 1.8, "valence_top_at": "Γ", "conduction_bottom_at": "Γ", "valence_spin_splitting_meV": 0, "valence_spin_splitting_coefficient_α_eV_Å": 0, "conduction_spin_splitting_meV": 0, "conduction_spin_splitting_coefficient_α_eV_Å": 0}, "ground_state": {"method": "r²SCAN+rVV10", "program": "dft", "energy_above_hull_meV_per_atom": 40, "magnetic_order": "none"}, "notes_on_the_results": {"notes": ["Without the coupling, the conduction edge at K has three levels within 95 meV. With it, the second pair of levels there lies 23 meV higher than the first, and the third 154 meV higher. The closest fit to one threefold level has a split-off energy of 109 meV, with the reverse of the coupling's sign in p orbitals. That doesn't count as a value, since without the coupling another level lies only 130 meV beyond them, and may be among those pairs.", "Without the coupling, the valence edge isn't a threefold level that lies clear of the other bands, so it gets no split-off energy."]}, "run_times": {"this_property": ["r²SCAN single point (30 atoms, 36 k-points): 19 s on 4 vCPUs (AMD EPYC).", "r²SCAN single point (30 atoms, 54 k-points): 12 s on 16 vCPUs (AMD EPYC).", "r²SCAN single point with band energies, 2 runs (30 atoms, 36 k-points): 9 s (bands at 6 k-points) and 16 s (bands at 15 k-points) on 16 vCPUs (AMD EPYC).", "r²SCAN+SOC single point with band energies (30 atoms, 36 k-points, with a search for the band edges over many further k-points): 43 s on 16 vCPUs (Intel Xeon).", "Together these used 23 vCPU-minutes."]}}